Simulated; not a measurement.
{"formula": "Hf3TiSe8", "space_group": "R-3m", "property": "relaxed structure and formation energy", "method": {"name": "r²SCAN+rVV10", "program": "dft", "known_error": "On layered crystals in our tests, it missed measured formation enthalpies by 0.08 eV per atom and volumes by 1.9% on average. Its competing phases and elements may have used any of our builds. Put on one zero, their energies agreed within 0.13 meV per atom in nine of ten, but about one magnetic run in fifty ended in another state."}, "notes": ["A learned potential took the relaxation's first steps, and DFT finished it. No distortion of lower symmetry was looked for, except any that an order of spins or orbitals brings, so the crystal may be unstable against one.", "The values with spin–orbit coupling rest on a further run, with no atom moved. All the others leave it out.", "The hull is built from a list of measured and predicted phases of these elements, in the same method. Most of those were relaxed by a learned potential and then loosely by DFT, which in a few left the potential's cell as it was.", "In our tests the cohesive energies of 22 transition metals missed by 0.4 eV per atom on average, and a compound carries its elements' errors in proportion.", "A label such as Se1 counts that element's sites, in the structure's order.", "The formation energy is relative to hcp Hf, ω-Ti (lower in r²SCAN+rVV10 than its usual form) and trigonal Se.", "Our list of phases has no other structure of this formula, so none was compared.", "Its two gaps alone don't show whether spin–orbit coupling has inverted the bands.", "With spin–orbit coupling a gap in r²SCAN+rVV10 is usually too narrow, unless the bands are inverted, so it needn't be nearer the real one than the gap without."], "caution": "Some of these results are doubtful; see the notes after them.", "structure": {"cell": {"a": 7.416, "c": 19.002}, "sites": [["Hf", "9d", 0.5, 0, 0.5], ["Ti", "3b", 0, 0, 0.5], ["Se", "6c", 0, 0, 0.2496], ["Se", "18h", 0.162, 0.838, 0.5809]], "relaxed_in": "r²SCAN+rVV10", "before_relaxation": {"source": "a calculated one from the Alexandria database", "space_group": "R-3m", "cell": {"a": 7.437, "c": 20.824}, "sites": [["Hf", "9d", 0.5, 0, 0.5], ["Ti", "3b", 0, 0, 0.5], ["Se", "6c", 0, 0, 0.2435], ["Se", "18h", 0.162, 0.838, 0.5747]]}}, "values": {"formation_energy_eV_per_atom": -1.464, "energy_above_hull_meV_per_atom": 21, "cohesive_energy_eV_per_atom": 5.35, "band_gap_eV": 0.29, "gap_is_direct": true, "least_direct_gap_eV": 0.29, "density_g_per_cm3": 6.69, "volume_Å3_per_atom": 25.14, "magnetic_order": "none", "formation_energy_with_spin_orbit_eV_per_atom": -1.463, "band_gap_with_spin_orbit_eV": 0.11, "least_direct_gap_with_spin_orbit_eV": 0.11, "dimensions_of_bonding": 2, "is_polar": false, "nearest_neighbours_Å": {"Ti–Se": 2.59, "Hf–Se": 2.66}, "neighbours": {"Hf": "6 Se at 2.66 Å [HfSe₆ octahedron]", "Ti": "6 Se at 2.59 Å [TiSe₆ octahedron]", "Se1": "3 Hf at 2.66 Å", "Se2": "1 Ti at 2.59 Å and 2 Hf at 2.66 Å"}, "shortest_distances_of_other_pairs_Å": {"Hf–Hf": 3.71, "Hf–Ti": 3.71}, "lowest_mixture_of_other_formulas": [{"formula": "HfSe2", "space_group": "P-3m1", "share_of_atoms": 0.75, "formation_energy_eV_per_atom": -1.545, "structure_is_from": "the Materials Project"}, {"formula": "TiSe2", "space_group": "P-3m1", "share_of_atoms": 0.25, "formation_energy_eV_per_atom": -1.304, "structure_is_from": "the Materials Project"}], "energy_above_that_mixture_meV_per_atom": 21}, "notes_on_the_results": {"notes": ["With a gap as narrow as this crystal's, r²SCAN+rVV10 can put the wrong valley lowest, as it does in Ge.", "Through its 6 Se, Hf shares edges with 4 Hf and 2 Ti. Through its 6 Se, Ti shares edges with 6 Hf.", "The strongest bonds, judged by their lengths, form layers, and the shortest contact between those is Se–Se at 3.83 Å.", "No lower state came from starting with parallel or opposed spins.", "The band gap is direct, at Γ.", "In r²SCAN+rVV10, a gap as narrow as this crystal's is often half the real one, or less."]}, "run_times": {"relaxation_and_ground_state": ["The learned potential PET-MAD, first guess at the structure, which DFT may not use (12 atoms): 9 s on 4 vCPUs (AMD EPYC).", "r²SCAN+rVV10 single point, 7 runs (12 atoms): from 5 s (50 k-points, light settings) to 8 s (50 k-points, spin-polarised, light settings) on 4 vCPUs (AMD EPYC), summing to 46 s.", "r²SCAN+rVV10 single point, 3 runs (24 atoms, spin-polarised, light settings): from 10 s (25 k-points) to 23 s (32 k-points) on 16 vCPUs (Intel Xeon), summing to 54 s.", "r²SCAN+rVV10 relaxation, 2 runs (12 atoms): 8 s (4×4×4 k-mesh, 7 steps) and 10 s (5×5×5 k-mesh, 3 steps) on 16 vCPUs (Intel Xeon).", "r²SCAN+rVV10 single point with band energies (12 atoms, 108 k-points, bands at 60 k-points): 12 s on 16 vCPUs (Intel Xeon).", "r²SCAN+rVV10 single point with band energies (12 atoms, 108 k-points, bands at 13 k-points): 9 s on 4 vCPUs (AMD EPYC).", "r²SCAN+rVV10+SOC single point with band energies, 2 runs (12 atoms, 50 k-points): 11 s (with a search for the band edges over many further k-points) and 20 s (bands at 9 k-points) on 16 vCPUs (Intel Xeon).", "Together these used 35 vCPU-minutes."]}}